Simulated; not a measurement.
{"formula": "Cu2ZnSnSeS3", "space_group": "P1", "property": "point defect", "of": {"defect": "Al on Sn's site"}, "method": {"name": "HSE06 supercell at one k-point, with the atoms held where r²SCAN left them after a search in PBEsol, and corrected for its size", "program": "VASP 6.6.1, with our DFT code for the band gap and the permittivities, and pydefect 0.10.1 for the correction"}, "notes": ["Charges from +1 to −1 were calculated, in a supercell of 48 atoms whose images lie 10.3 Å apart. There, at one mean-value k-point, away from Γ, VASP relaxed eight defect structures with PBEsol, and then, with r²SCAN, the best at each charge that the defect held. A relaxation stops, often at its first step in the second functional, once it is predicted to gain under 4 meV more in the first or 8 meV in the second, and that gain is counted. One that runs out of steps may have up to 50 meV left. The size correction (after Kumagai and Oba) uses a static permittivity of 11.3 to 12.0 by axis, from our DFT code's perturbation theory with r²SCAN. That functional gives this crystal a direct gap of only 0.37 eV, so the permittivity is a rough one, from a coarse k-mesh that avoids the points of high symmetry.", "Only the nearest neighbours are listed, so longer bonds may be left out.", "A shallow level's depth isn't the hybrid's own, since the model takes its mass and permittivity from the study in r²SCAN.", "The remaining notes are on the crystal's structure and ground state.", "r²SCAN puts Cu's and Ag's filled d levels too high, so such a compound's gap is typically 0.6 to 1.1 eV too narrow, and can close."], "structure": {"cell": {"a": 5.484, "b": 5.479, "c": 6.722, "alpha": 114.16, "beta": 114.22, "gamma": 89.84}, "sites": [["Cu", "1a", 0, 0, 0], ["Cu", "1a", 0.2061, 0.736, 0.4715], ["Zn", "1a", 0.4732, 0.5179, 0.9916], ["Sn", "1a", 0.7311, 0.2601, 0.4845], ["Se", "1a", 0.5979, 0.1151, 0.7468], ["S", "1a", 0.1143, 0.6496, 0.7428], ["S", "1a", 0.3364, 0.3847, 0.2277], ["S", "1a", 0.8604, 0.8702, 0.2272]], "relaxed_in": "r²SCAN", "starting_structure": "a calculated one from the Materials Project"}, "values": {"host_band_gap_eV": 1.16, "stable_charges": [0, -1], "transition_levels": [{"charges": "0/-1", "above_valence_band_eV": 0.06, "below_conduction_band_eV": 1.1, "kind": "shallow acceptor"}]}, "ground_state": {"method": "r²SCAN", "program": "our DFT code", "energy_above_hull_meV_per_atom": 13, "magnetic_order": "none"}, "notes_on_the_results": {"notes": ["VASP then ran HSE06 on two of the defect's structures and on the perfect cell, with the atoms held. Those are the states that were stable in r²SCAN or might become so, and the hybrid hasn't tested any other charge. The valence-band top is the perfect cell's highest level, moved by r²SCAN's step from its k-point to the true top, and the gap of 1.2 eV is HSE06's by our DFT code. These values leave out spin–orbit coupling, which hardly changes the ground state's gap.", "As the Fermi level rises through the gap, the defect's charge goes from 0 to −1. (0/−1) is shallow: no deeper state of its hole was found, and a hydrogen-like model with a calculated band mass of 0.61 free-electron masses binds it by roughly 0.062 eV. No positive state was found to be stable in the gap.", "Counting from the valence-band top, the study from r²SCAN's energies, in the same gap, has (0/−1) shallow, about 0.062 eV from the valence-band top by a hydrogen-like model.", "At a charge of −1, it has 3 S at 2.27 Å and 1 Se at 2.40 Å, where Sn had 3 S at 2.45 Å and 1 Se at 2.55 Å."], "on_the_method": {"known_error": "Only two deep acceptors' levels were checked, which were 0.06 and 0.13 eV deeper than measured."}}, "run_times": {"this_property": ["Our DFT code, r²SCAN single point (8 atoms, 72 k-points): 13 s on 4 vCPUs (AMD EPYC).", "Our DFT code, HSE06 single point with band energies (8 atoms, 100 k-points, bands at 2 k-points): 2.4 min on 16 vCPUs (AMD EPYC).", "Our DFT code, r²SCAN single point with band energies (8 atoms, 160 k-points, bands at 4 k-points): 27 s on 4 vCPUs (AMD EPYC).", "Our DFT code, r²SCAN DFPT permittivity and Born charges with their ground state (8 atoms, 4×4×4 k-mesh): 95 s on 16 vCPUs (AMD EPYC).", "Our DFT code, r²SCAN DFPT Γ-point phonons with their ground state (8 atoms, 4×4×4 k-mesh): 40 s on 16 vCPUs (AMD EPYC).", "pydefect, finite-size charge corrections, 8 runs: 2 to 3 s each on 4 vCPUs, summing to 22 s.", "Its runs, timed or not, include those on the perfect crystal, and the semilocal search for the defect's structures."]}}